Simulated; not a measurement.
{"compound": "Fe(C8H13SeSi)(C5H5)", "formula": "C13H18FeSeSi", "g_per_mol": 337.2, "ligands_with_charges_guessed_from_their_bond_lengths": {"C8H13SeSi": "C[Si](C)(C)[Se]c1ccc[cH-]1, bound by 5 C", "C5H5": "c1cc[cH-]c1, bound by 5 C"}, "crystal": "The start is a measured structure (Lebold et al., 2003, doi:10.1039/b302829a; COD 7103709). As it's used here, it's in Pnma and is made of molecules, with 4 C13H18FeSeSi in a primitive cell.", "method": "Plane-wave PAW DFT in VASP 6.6.1, at 520 eV, without spin–orbit coupling. rev-vdW-DF2 relaxed the crystal, with its cell and in its starting symmetry unless a mode at Γ proved clearly unstable, and the free molecule. r²SCAN-D4, r²SCAN+rVV10 and, in all but the dearest crystals, PBE0-D4 are single points on those structures. The compound is taken to stay this crystal and to evaporate whole: melting, other crystal forms, the loss of a ligand and decomposition weren't calculated, so a value doesn't show that it can be sublimed. Each molecule is in a cube that keeps it over 9 Å from its images, with a dipole correction. The crystal's k-mesh is 2×2×2 for its energies, in a primitive cell of 9.7×10.3×13.5 Å, and repeats over at least 10.5 Å for its relaxation. PBE0's exact exchange is cut off at 7 Å in both phases. No larger or smaller molecule was tried in the vapour. Every method shares rev-vdW-DF2's harmonic vibrations. The crystal has no thermal expansion or disorder, which overstates the entropy of sublimation and the pressure. The gas is ideal, with one conformer and any mirror image. Above its melting point the real pressure is the liquid's, which is lower. The vibrations come from finite differences, of 0.007 Å in the gas and 0.007 Å in the crystal, in a cell of 272 atoms at one k-point, with Phonopy and no dipole–dipole correction. Imaginary modes count as real, and none as under 8 cm⁻¹. By our own approximation, each group that can turn has a weak further spring, so that its entropy tends to a free rotor's and doesn't grow without limit.", "known_errors": ["In a check against measurements, rev-vdW-DF2 met our marks for enthalpies and temperatures, but missed our mark for changes between like compounds. They're mostly halides, carbonyls, cyclopentadienyls and β-diketonates, with no amide or alkoxide. Some vibrations, single points and gases' shapes were redone after its first scores.", "On 69 measured crystals the enthalpy's mean error was 13% in rev-vdW-DF2, 13% in r²SCAN-D4, 19% in r²SCAN+rVV10 and 11% in PBE0-D4, with biases of +8%, +3%, +17% and +3%. Part of that is the measurements', as two of one compound differ by 13% on average, in the 39 that have several. In rev-vdW-DF2 the change between 92 like pairs was off by 14 kJ/mol (81% of its mean size), with the right sign in 40 of the 53 changes of 10 kJ/mol or more.", "On 29, the kelvins at which a measured pressure is reached were off by 8%, 12%, 8% and 12%, in that order of methods, and the pressures by a mean 1.0, 1.6, 1.0 and 1.7 powers of ten. For the 16 metal-organics, hypothetical packings included, log10 of the calculated pressure over the measured one averaged +1.2, +1.9, +0.1 and +2.4, and 9 M(acac)3's entropies of sublimation were 12 to 20% too high, which r²SCAN+rVV10's high enthalpies offset.", "Hypothetical packings were off by 24% in 25 enthalpies and 15% in 6 temperatures, in rev-vdW-DF2. The worst temperature, ZrBr4's, was off by -44%.", "A second DFT program, our DFT code, repeated 44 early crystals' static energies on the same structures. It differed by a mean 1.5% in r²SCAN+rVV10, but was always lower in rev-vdW-DF2: by 4 to 7% for compounds with carbon, and by up to 18% for halides.", "In small crystals, 680 eV (six tested) or finer grids (five) moved the static energies by 0.6% at most. Another 3 Å on the least vacuum and the mesh's least repeat (eleven) moved them by up to 0.3%, or 2% in SbI3. A larger cell for the vibrations moved six crystals' entropies by up to 1.6%, and their lowest optical modes by up to 7%, but in 39 whose first cell had forces of over 0.04 eV/Å it moved the entropy by up to 6%, and in 17 of those a low mode by 10 to 58%. ", "For a random 30 early molecules of over 35 atoms, a longer search of the gas's shapes, from another seed, gained at most 0.6 kJ/mol (0.3% of the static energy). "], "spin": {"net_unpaired_electrons": "0", "about": "No other spin of the crystal's own molecule was calculated."}, "sublimation": [{"change": "Fe(C8H13SeSi)(C5H5), crystal → Fe(C8H13SeSi)(C5H5), gas", "static_energy_kJ_per_mol": {"rev-vdW-DF2": 113.4, "r²SCAN-D4": 100.7, "r²SCAN+rVV10": 114.3, "PBE0-D4": 104.8, "range": "13.6 kJ/mol, 13% of their mean size"}, "enthalpy_at_298_K_kJ_per_mol": {"rev-vdW-DF2": 108.4, "r²SCAN-D4": 95.6, "r²SCAN+rVV10": 109.3, "PBE0-D4": 99.8, "range": "13.7 kJ/mol, 13% of their mean size"}, "entropy_at_298_K_and_1_bar_J_per_mol_K": 236, "zero_point_change_kJ_per_mol": -3.6}], "vapour_pressure_over_the_crystal": {"°C": [25, 50, 100, 150], "log10_Pa": {"r²SCAN-D4": [0.6, 1.9, 5.5], "r²SCAN+rVV10": [-1.8, -0.4, 2.0, 3.8], "PBE0-D4": [1.2, 3.3, 4.9]}, "K_at_which_it_is_133_Pa_(1_Torr)": {"rev-vdW-DF2": 373, "r²SCAN-D4": 329, "r²SCAN+rVV10": 377, "PBE0-D4": 343, "range": "48 K, 14% of their mean size"}}, "parts_of_the_first_static_energy_kJ_per_mol": {"parting_the_rigid_molecules_in_rev-vdW-DF2": 115.7, "their_relaxing_in_the_gas_in_rev-vdW-DF2": -2.3, "the_D4_term_of_r²SCAN-D4": 67.7, "the_D4_term_of_PBE0-D4": 114.4}, "in_rev-vdW-DF2": {"mean_bonds_Å": {"measured": {"Fe–C": 2.038}, "relaxed_crystal": {"Fe–C": 2.035}, "gas": {"Fe–C": 2.032}}, "crystal": {"density_g_per_cm3": 1.656, "short_contacts_between_molecules_Å": {"C···H": 2.65, "H···H": 2.33, "Si···H": 3.39}, "lowest_optical_modes_at_Γ_cm-1": "24 24 29 32 33 36 41 46 48 49 49 51", "space_group": "Pnma", "hall_symbol": "-P 2ac 2n", "cell_Å_and_degrees": [13.541, 9.717, 10.282, 90.0, 90.0, 90.0], "fractional_sites": "Se 0.4601 0.2500 0.9765; Fe 0.6537 0.2500 0.7422; Si 0.4983 0.2500 0.1975; C 0.5742 0.0939 0.2361; C 0.3748 0.2500 0.2821; C 0.6974 0.1762 0.5660; C 0.5993 0.1305 0.5959; C 0.5386 0.2500 0.6145; C 0.7547 0.1761 0.8714; C 0.6572 0.1302 0.9043; C 0.5969 0.2500 0.9246; H 0.5378 0.9972 0.2075; H 0.6454 0.0999 0.1841; H 0.5900 0.0921 0.3414; H 0.3310 0.1582 0.2564; H 0.3846 0.2500 0.3888; H 0.7614 0.1102 0.5505; H 0.5756 0.0239 0.6052; H 0.4609 0.2500 0.6421; H 0.8168 0.1099 0.8464; H 0.6315 0.0242 0.9127"}, "gas": {"Fe(C8H13SeSi)(C5H5)": {"search": "The learned potential OrbMol-v2 relaxed 24 shaken starts, with any groups turned, and no other isomer tried. DFT relaxed the shape that it has in the crystal's start, and the potential's lowest. The first ended lower, by 3.3 kJ/mol. One ring was then turned halfway to its next atom and it was relaxed again, which gained under 0.3 kJ/mol, if anything.", "ligand_atoms_at_bonding_distance": "Fe has 10 C", "dipole_D": 1.58, "symmetry_within_0.3_Å": {"symmetry_number": 1}, "lowest_modes_cm-1": "18 29 37 46 83 140 151 151 160 167 172 187", "structure_Å": "Se -0.095 1.186 -1.209; Fe 1.109 -1.102 1.179; Si -2.362 1.471 -1.621; C -3.107 -0.150 -2.205; C -3.223 2.037 -0.051; C -2.456 2.786 -2.960; C 2.646 -2.386 1.542; C 2.592 -1.365 2.548; C 2.812 -1.745 0.270; C 2.724 -0.095 1.896; C 2.861 -0.330 0.490; C -0.594 -2.218 1.196; C -0.648 -1.197 2.202; C -0.409 -1.582 -0.075; C -0.497 0.074 1.557; C -0.348 -0.162 0.146; H -2.626 -0.497 -3.133; H -2.986 -0.934 -1.442; H -4.186 -0.030 -2.399; H -2.812 2.993 0.306; H -3.104 1.292 0.751; H -4.303 2.171 -0.232; H -1.937 2.463 -3.876; H -2.004 3.732 -2.625; H -3.508 2.987 -3.221; H 2.552 -3.456 1.712; H 2.449 -1.525 3.614; H 2.863 -2.243 -0.696; H 2.697 0.879 2.380; H 2.941 0.433 -0.281; H -0.654 -3.290 1.372; H -0.756 -1.361 3.273; H -0.308 -2.073 -1.041; H -0.474 1.050 2.037"}}}, "run_times": ["r²SCAN single point on a molecule, to choose its spin, in VASP (34 atoms): 67 s on 16 vCPUs (AMD EPYC).", "rev-vdW-DF2 relaxation of a crystal and its cell in VASP (136 atoms): 1,017 s on 16 vCPUs (Intel Xeon).", "rev-vdW-DF2 force constants of a crystal by finite differences in VASP, 5 runs (272 atoms): 2,756 to 5,280 s each on 32 vCPUs (AMD EPYC).", "phonons and free energies from the force constants, in Phonopy (136 atoms): 6 s on 4 vCPUs (Intel Xeon).", "single points on a crystal, up to r²SCAN+rVV10, in VASP (136 atoms): 457 s on 16 vCPUs (Intel Xeon).", "single points on a crystal, up to PBE0, in VASP (136 atoms): 4,580 s on 16 vCPUs (Intel Xeon).", "rev-vdW-DF2 single point on a molecule in its crystal's shape, in VASP (34 atoms): 157 s on 16 vCPUs (Intel Xeon).", "a search of a molecule's shapes, with the learned potential OrbMol-v2 (34 atoms): 72 s on 8 vCPUs (Intel Xeon).", "rev-vdW-DF2 relaxation of a molecule in VASP, 3 runs (34 atoms): 689 to 1,002 s each on 16 vCPUs (AMD EPYC, Intel Xeon).", "rev-vdW-DF2 force constants of a molecule by finite differences in VASP, 3 runs (34 atoms): 2,276 to 2,655 s each on 16 vCPUs (AMD EPYC).", "single points on a molecule, up to r²SCAN+rVV10, in VASP (34 atoms): 407 s on 16 vCPUs (Intel Xeon).", "single points on a molecule, up to PBE0, in VASP (34 atoms): 372 s on 16 vCPUs (AMD EPYC)."]}